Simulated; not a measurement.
{"formula": "Fe3Ni3Ga2", "space_group": "Pmmm", "property": "magnetic ground state among collinear orders", "method": {"name": "r²SCAN", "program": "dft", "known_error": "On metals of V to Ni other than oxides and halides in our tests, it told rightly whether a magnet has a net moment or is an antiferromagnet in 82 of 96, made strong magnets' net moments 14% too large on average, and gave moments to 13 of 22 that have no magnetic order. Its competing phases and elements may have used any of our builds. Put on one zero, their energies agreed within 0.13 meV per atom in nine of ten, but about one magnetic run in fifty ended in another state."}, "notes": ["The moments are spins alone, and a site's is that within a sphere whose radius is about 0.4 of its atom's shortest bond.", "A label such as Fe1 counts that element's sites, in the structure's order.", "r²SCAN puts the magnetic metals Cr, Fe and Co too low in energy beside many of their compounds, so one that has been made can seem unstable, most of all where that element is among its competing phases.", "Plain r²SCAN's moments in the antiferromagnetic metals that we tested were about right where the measured ones are large, but 1 to 2 μB too high where those are about 2 μB or less. Plain r²SCAN also gives moments, small or large, to many metals that have no magnetic order."], "caution": "Some of these results are doubtful; see the notes after them.", "structure": {"cell": {"a": 3.631, "b": 3.725, "c": 6.963}, "sites": [["Fe", "1a", 0, 0, 0], ["Fe", "2s", 0.5, 0, 0.2477], ["Ni", "1c", 0, 0, 0.5], ["Ni", "1f", 0.5, 0.5, 0], ["Ni", "1h", 0.5, 0.5, 0.5], ["Ga", "2r", 0, 0.5, 0.2587]], "relaxed_in": "r²SCAN", "starting_structure": "a calculated one from the Alexandria database"}, "values": {"magnetic_order": "antiferromagnetic", "kind_of_order_is_decided_in_this_method": true, "net_moment_μB_per_formula_unit": 0.0, "site_moments_μB": {"Fe1": [2.8, -2.8], "Fe2": [2.92, -2.92], "Ni2": [0.55, -0.55], "Ga": [0.06, -0.06]}, "list_of_orders": [{"order": "the ground state's order (spins opposed in none of the Fe1–Fe2 pairs at 2.51 Å, half of the Fe2–Fe2 pairs at 3.47 Å and none of the Fe1–Fe1 pairs at 3.73 Å)", "energy_meV_per_magnetic_atom": -9.0}, {"order": "parallel spins", "energy_meV_per_magnetic_atom": 0}, {"order": "spins opposed in none of the Fe1–Fe2 pairs at 2.51 Å, none of the Fe2–Fe2 pairs at 3.47 Å and all of the Fe1–Fe1 pairs at 3.73 Å", "energy_meV_per_magnetic_atom": 50}, {"order": "spins opposed in all of the Fe1–Fe2 pairs at 2.51 Å, none of the Fe2–Fe2 pairs at 3.47 Å and none of the Fe1–Fe1 pairs at 3.73 Å", "energy_meV_per_magnetic_atom": 209}]}, "ground_state": {"method": "r²SCAN", "program": "dft", "energy_above_hull_meV_per_atom": 50}, "notes_on_the_results": {"notes": ["By their coarse meshes of k-points, the list's energies can be several meV off.", "Spins are parallel out to 3.45 Å, and opposed in all of the Fe2–Fe2 pairs at 3.51 Å and in none of the Fe1–Fe1 pairs at 3.63 Å. The spins form (001) layers 1.7 to 3.5 Å apart, three up and three down.", "This is the lowest state found from 19 collinear starts. The list's distances and energies, per magnetic atom, are from rougher runs with fewer k-points, on the structure relaxed from parallel spins. With the two compared states relaxed and with the full k-points, this state lies 9.8 meV per magnetic atom below parallel spins. The list leaves out further states, from +73 up. The atoms that count as magnetic here are all of the Fe and 1/3 of the Ni."]}}